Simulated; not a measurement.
{"series": "Interstitials at the 30° Shockley partial (Al core) in AlSb", "what_changes": "the defect", "about": "These values are gathered from the members' own records, and the series may have further members that aren't given here. A pair of members is compared in the methods that have both. The methods disagree on it if two put it in opposite orders, each by more than any stated margin, and it's otherwise too close to tell if one is within that margin. Signs are counted likewise. A percentage is null where the mean size is within the margin. Agreement between methods doesn't show that they're right.", "quantities": [{"quantity": "the binding energy at the best place found, with the Fermi level at mid-gap unless a note says otherwise, in eV (positive for attraction)", "methods_and_checks": ["Plane-wave PAW DFT, on periodic arrays of dislocations 1 to 4 nm apart. r²SCAN relaxed the structures, and the other methods are single points. This kind of calculation missed its small check against measurements. In Si, r²SCAN binds neutral O 44% and neutral B 90% more strongly than measured, and neutral Au 53% more weakly, though measurements average over sites. A weaker check of sites, mostly against images of nitride alloys, passed with 9 of 10: in eight cases in GaN, AlN and diamond (four from one experiment) r²SCAN puts the solute on the observed side of the core, as its size alone would, and in GaN it picks the dislocation that gathers more Al, but not the one that gathers more Mg. Binding energies in other hosts, and the charge levels, are unchecked."], "members": [{"member": "H", "note": "Its charge is +1 at the core and −1 in the perfect crystal. Its record lists doubts.", "r²SCAN": 1.25, "HSE06": 1.34, "dielectric-dependent r²SCAN hybrid": 1.36}, {"member": "Li", "note": "Its charge is +1 at the core and +1 in the perfect crystal. Its record lists doubts.", "r²SCAN": 0.58, "HSE06": 0.56, "dielectric-dependent r²SCAN hybrid": 0.58}, {"member": "Be", "r²SCAN": 0.34, "HSE06": 0.43, "dielectric-dependent r²SCAN hybrid": 0.37}, {"member": "O", "note": "Its charge is 0 at the core and −2 in the perfect crystal.", "r²SCAN": 1.91, "HSE06": 2.01, "dielectric-dependent r²SCAN hybrid": 2.04}, {"member": "Ni", "r²SCAN": 0.57, "HSE06": 0.42, "dielectric-dependent r²SCAN hybrid": 0.53}, {"member": "Cu", "note": "Its charge is +1 at the core and +1 in the perfect crystal. Its record lists doubts.", "r²SCAN": 0.48, "HSE06": 0.48, "dielectric-dependent r²SCAN hybrid": 0.49}, {"member": "Zn", "r²SCAN": 0.43, "HSE06": 0.54, "dielectric-dependent r²SCAN hybrid": 0.48}], "agreement": {"margin": 0.03, "all methods": {"on_each_member's_sign": {"agree": 7, "disagree": 0}, "on_each_pair's_order": {"agree": 15, "disagree": 3, "too_close_to_tell": 3}}, "HSE06 against r²SCAN": {"on_each_member's_sign": {"agree": 7, "disagree": 0}, "on_each_pair's_order": {"agree": 15, "disagree": 3, "too_close_to_tell": 3}, "mean_difference": 0.0314, "mean_absolute_difference_as_percent_of_the_mean_size": 10.1, "mean_absolute_difference_in_changes_between_members_as_percent_of_their_mean_size": 17.2}, "dielectric-dependent r²SCAN hybrid against r²SCAN": {"on_each_member's_sign": {"agree": 7, "disagree": 0}, "on_each_pair's_order": {"agree": 19, "disagree": 0, "too_close_to_tell": 2}, "mean_difference": 0.0414, "mean_absolute_difference_as_percent_of_the_mean_size": 6.7, "mean_absolute_difference_in_changes_between_members_as_percent_of_their_mean_size": 11.9}}}]}